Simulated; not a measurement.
{"formula": "C10H8N6Se2Zn", "space_group": "Cmce", "property": "surface energy and band edges", "of": {"face": "(1 3 0)", "terminations": ["H, with HSe at 0.53 Å, 2 C (out of C4H2N) at 0.90 Å, N at 1.09 Å, C at 1.23 Å, CH (out of C4H2N) at 1.85 Å, H at 2.28 Å, N at 2.37 Å, Zn at 2.49 Å, HSe at 2.81 Å, C3HN (out of C4H2N) at 3.16 Å, N at 3.38 Å, C at 3.51 Å, N at 3.89 Å, C3H2N (out of C4H2N) at 4.12 Å, Se (out of HSe) at 4.46 Å, H at 4.56 Å, N at 4.65 Å, Zn at 4.77 Å, N at 4.89 Å and HSe at 5.09 Å beneath it as cut", "H, with H (out of HSe) at 0.52 Å, C (out of C4H2N) at 0.95 Å, C at 1.23 Å, CH (out of C4H2N) at 1.85 Å, H at 2.28 Å, N at 2.37 Å, HSe at 2.81 Å, C3HN (out of C4H2N) at 3.16 Å, N at 3.38 Å, C at 3.51 Å, C2H2N (out of C4H2N) at 4.12 Å, H at 4.56 Å, N at 4.65 Å, Zn at 4.77 Å, N at 4.89 Å and HSe at 5.09 Å beneath it as cut"]}, "method": {"name": "r²SCAN+rVV10 on a slab, with HSE06 for the band edges that are marked so", "program": "dft", "known_error": "In our tests on ten faces, ionisation energies were on average 0.4 eV off in HSE06 and 0.8 in r²SCAN, and up to 1.1 and 1.7 too low (MgO), and seven faces' affinities 0.3 and 0.4 eV off on average, and up to 0.9 and 1.2; the surface energy is untested."}, "notes": ["The band edges are the crystal's own, and leave out the face's states in the gap, which either side may hold.", "Layers, chains or molecules can stay where the learned potential left them, with forces under the limit, so the outer atoms' moves are unsure.", "The cut isn't flat, but goes round some atoms.", "The cut breaks 1.4 Zn–N (2.28 Å) bonds per nm², for the two new faces together.", "The slab's two sides differ, so its energy and stress are their means, and any pair of numbers is in the order of the terminations.", "The slab is bare and stoichiometric. A learned potential (PET-OMat) chose its cut and starting positions, from which r²SCAN+rVV10 relaxed it, with its middle held. A reconstruction may have been missed.", "The remaining notes are on the crystal's structure and ground state.", "The gap in r²SCAN+rVV10 is typically 20 to 30% too narrow, by our tests."], "caution": "Some of these results are doubtful; see the notes after them.", "structure": {"cell": {"a": 9.405, "b": 15.651, "c": 8.78}, "sites": [["Zn", "4a", 0, 0, 0], ["C", "8e", 0.25, 0.0254, 0.25], ["C", "8e", 0.25, 0.1962, 0.25], ["C", "8f", 0, 0.1194, 0.7293], ["C", "16g", 0.1728, 0.15, 0.1445], ["N", "8f", 0, 0.1021, 0.86], ["N", "16g", 0.1672, 0.0645, 0.1482], ["H", "8e", 0.25, 0.2654, 0.25], ["H", "8e", 0.25, 0.4563, 0.25], ["H", "16g", 0.1129, 0.1814, 0.0553], ["Se", "8f", 0, 0.1435, 0.5339]], "relaxed_in": "r²SCAN+rVV10", "starting_structure": "a measured one from the Crystallography Open Database", "slab": {"atoms": 270, "thickness_A": 22.8, "surface_cell": {"a": 8.78, "b": 16.13, "gamma": 90.0}}}, "values": {"mean_surface_energy_J_per_m2": 0.19, "ionisation_energy_eV": [5.95, 5.56], "electron_affinity_eV": [3.72, 3.33], "ionisation_energy_hse06_eV": [6.35, 5.96], "electron_affinity_hse06_eV": [3.31, 2.92], "filled_surface_states_above_valence_top_eV": 0.22, "mean_tensile_surface_stress_averaged_over_directions_N_per_m": 0.0, "outer_atoms_move_out_from_slab_middle_A": [{"H": 0.16}, {"H": -1.22}]}, "ground_state": {"method": "r²SCAN+rVV10", "program": "dft", "energy_above_hull_meV_per_atom": 270, "magnetic_order": "none"}, "notes_on_the_results": {"notes": ["Relaxing moves H atoms by up to 2.3 Å, so the values are of a face that has rearranged, and may no longer end as it was cut.", "Another cut of this face gives 0.19 J/m².", "The remaining notes are on the crystal's structure and ground state.", "Its volume ends 6% smaller and its cell's b ends 6% shorter than in the measured structure from which it began. The calculation leaves out thermal and zero-point expansion."]}, "run_times": {"this_property": ["The learned potential PET-OMat, first guess at the structure, which DFT may not use (54 atoms): 23 s on 4 vCPUs (AMD EPYC).", "The learned potential PET-OMat, screening and relaxations of candidate slabs, 5 runs: from 7 s (at most 128 atoms) to 21 min (at most 200 atoms, 7 faces) on 16 vCPUs, summing to 42 min.", "r²SCAN+rVV10 single point, 17 runs: from 11 s (108 atoms, 4 k-points, cell with vacuum) to 4.4 min (270 atoms, 6 k-points, cell with vacuum) on 16 vCPUs, summing to 26 min.", "r²SCAN+rVV10 relaxation in a fixed cell, 8 runs (cell with vacuum): from 45 s (162 atoms, 2 k-points, 9 steps) to 7.2 min (162 atoms, 2 k-points, 20 steps) on 16 vCPUs, summing to 30 min.", "r²SCAN+rVV10 single point with band energies, 5 runs: from 11 s (54 atoms, 3×3×3 k-mesh, bands at 1 k-point) to 9.6 min (270 atoms, 6 k-points, bands at 14 k-points, cell with vacuum) on 16 vCPUs, summing to 18 min.", "HSE06 single point with band energies (54 atoms, 3×3×3 k-mesh, bands at 4 k-points): 34 s on 32 vCPUs (AMD EPYC).", "HSE06 single point, 3 runs (cell with vacuum): from 98 s to 5.8 min (both of those: 162 atoms, 2 k-points) on 16 vCPUs, summing to 9.5 min.", "Together these used 34 vCPU-hours.", "These runs were for 4 cuts of its faces together."]}}